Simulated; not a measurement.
{"formula": "PtSi", "space_group": "I4/mcm", "property": "relaxed structure and formation energy", "method": {"name": "r²SCAN", "program": "our DFT code", "known_error": "On alloys and other crystals with few anions or none in our tests, it missed measured formation enthalpies by 0.05 eV per atom and volumes by 1.5% on average. Its competing phases and elements may have used one too. Put on one zero, their energies agreed within 0.13 meV per atom in nine of ten, but about one magnetic run in fifty ended in another state."}, "notes": ["A learned potential took the relaxation's first steps, and DFT finished it. No distortion of lower symmetry was looked for, except any that an order of spins or orbitals brings, so the crystal may be unstable against one.", "The values with spin–orbit coupling rest on a further run, with no atom moved. All the others leave it out. In our tests on six compounds, our DFT code and VASP differed by 0.01 eV per atom on average in the coupling's effect on the formation energy.", "The hull is built from a list of measured and predicted phases of these elements, in the same method. Most of those were relaxed by a learned potential and then loosely by DFT, which in a few left the potential's cell as it was.", "In our tests the cohesive energies of 22 transition metals missed by 0.4 eV per atom on average, and a compound carries its elements' errors in proportion.", "The states at the Fermi level are averaged over about 0.1 eV.", "The formation energy is relative to fcc Pt and diamond Si."], "values": {"formation_energy_eV_per_atom": -0.601, "energy_above_hull_meV_per_atom": 88, "cohesive_energy_eV_per_atom": 5.78, "band_gap_eV": 0.0, "states_at_fermi_level_per_eV_per_atom": 0.15, "unenhanced_sommerfeld_coefficient_mJ_per_K2_per_mol_of_atoms": 0.36, "density_g_per_cm3": 9.45, "volume_Å3_per_atom": 19.61, "magnetic_order": "none", "formation_energy_with_spin_orbit_eV_per_atom": -0.572, "band_gap_with_spin_orbit_eV": 0.0, "states_at_fermi_level_with_spin_orbit_per_eV_per_atom": 0.14, "dimensions_of_bonding": 3, "is_polar": false, "nearest_neighbours_Å": {"Pt–Si": 2.42}, "neighbours": {"Pt": "5 Si (2 at 2.42, 2 at 2.43 and 1 at 2.46 Å) and 2 Pt at 2.89 Å", "Si": "5 Pt (2 at 2.42, 2 at 2.43 and 1 at 2.46 Å) and 1 Si at 2.64 Å"}, "lowest_mixture_of_other_formulas": [{"formula": "Pt6Si5", "space_group": "P2_1/m", "share_of_atoms": 0.688, "formation_energy_eV_per_atom": -0.713, "structure_is_from": "the Materials Project"}, {"formula": "Pt2Si3", "space_group": "Pnma", "share_of_atoms": 0.312, "formation_energy_eV_per_atom": -0.538, "structure_is_by_analogy": true}], "energy_above_that_mixture_meV_per_atom": 57}, "measured": ["Measured on PtSi (phase not stated): band gap 0 eV (metallic, no gap).", "Measured on PtSi (B31, Pnma): band gap 0 eV (a metal, no gap).", "Measured on PtSi (orthorhombic, Pnma): density 12.47 g/cm³.", "Measured on PtSi (Pnma): density 12.4 g/cm³ (300 K).", "Measured on SiPt (Pnma): formation enthalpy -120 kJ/mol (298.15 K).", "Measured on SiPt (Pnma): formation enthalpy -120 kJ/mol, or -0.62 eV/atom (298.15 K).", "Measured on SiPt (Pnma): volume 14.79 Å³/atom (diffraction).", "Measured on SiPt (Pnma): volume 14.95 Å³/atom (diffraction)."], "structure": {"cell": {"a": 8.234, "c": 4.628}, "sites": [["Pt", "8h", 0.1756, 0.6756, 0], ["Si", "8h", 0.3866, 0.8866, 0]], "relaxed_in": "r²SCAN", "before_relaxation": {"source": "a calculated one from the Alexandria database", "space_group": "I4/mcm", "cell": {"a": 8.288, "c": 4.664}, "sites": [["Pt", "8h", 0.1754, 0.6754, 0], ["Si", "8h", 0.3864, 0.8864, 0]]}}, "notes_on_the_results": {"notes": ["The crystal lies 88 meV per atom above another structure of this formula, a measured one (COD 2106969) in space group Pnma. That structure has a formation energy of −0.690 eV per atom and 15.1 Å³ per atom, and is listed with 8 atoms in its primitive cell. On its own mesh of k-points, that structure's gap is zero in r²SCAN.", "No lower state came from starting with parallel spins.", "Its electrons could fill whole bands, but these overlap the next by at least 1.10 eV."]}, "run_times": {"relaxation_and_ground_state": ["The learned potential PET-MAD, first guess at the structure, which DFT may not use (8 atoms): 11 s on 4 vCPUs (AMD EPYC).", "Our DFT code, r²SCAN single point, 5 runs (8 atoms): from 6 s (256 k-points, light settings) to 11 s (648 k-points) on 4 vCPUs (AMD EPYC), summing to 45 s.", "Our DFT code, r²SCAN relaxation (8 atoms, 256 k-points, 4 steps): 13 s on 4 vCPUs (AMD EPYC).", "Our DFT code, r²SCAN single point with band energies (8 atoms, 320 k-points, bands at 145 k-points): 35 s on 4 vCPUs (Intel Xeon).", "Our DFT code, r²SCAN single point with density of states (8 atoms, 192 k-points, 1,536-point k-mesh for the density of states): 16 s on 4 vCPUs (AMD EPYC).", "Our DFT code, r²SCAN+SOC single point with density of states (8 atoms, 192 k-points, 1,536-point k-mesh for the density of states): 18 s on 16 vCPUs (AMD EPYC).", "Together these used 13 vCPU-minutes."]}}